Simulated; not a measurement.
{"material": "MoB on N-terminated diamond(001)", "family": "contacts to diamond", "design": {"semiconductor": "diamond", "face": "(001)", "contact": "MoB", "termination": "N"}, "name": "MoB on N-terminated diamond(001)", "semiconductor": "diamond", "semiconductor_face": "(001)", "contact": "MoB", "contact_structure": "relaxed from COD 9008953", "contact_space_group": "I4_1/amd", "spin": "none, so any magnetic order is left out", "terminating_element": "N", "segregated_element": null, "method": "Periodic cells of alternating semiconductor and contact, each with two interfaces and its own orientation of the contact, which takes the strain. The learned potential PET-MAD chose each cell's endings and arrangement. Our DFT code then relaxed all but the semiconductor's middle in r²SCAN (PAW, 480 eV). A barrier joins r²SCAN's Fermi level to the bulk's HSE06 band edges through the electrostatic potential in that middle, with spin–orbit coupling in the valence edge. It and the interface energy are means of the cell's two interfaces. The interface energy is against the bulk semiconductor and the strained contact, whose strain energy is the learned potential's, at the chemical potentials given, which are in the middle of any range that is left free, and against the pure element for any added atoms. That with no reservoir has each cell at the potentials that favour it least, of those that the two crystals allow. A relaxation has settled once its forces are under 0.12 eV/Å and the next step promises under 0.03 eV, or once they are under 0.35 eV/Å and two steps have gained under 0.03 eV.", "check_against_measurements": {"summary": "This method failed its comparison with measurements on such contacts. Against published hole barriers of 38 contacts on bare or terminated diamond, it was 0.62 eV off (root mean square), and 0.31 eV too high on average. The difference between two contacts or terminations was 0.66 eV off, which ties with the 0.67 eV of predicting none. Compounds and interface energies are unchecked. That comparison came before terminated faces were made to keep their order, and a rerun of most of those cases was no better. The calculated gap is 5.30 eV, against a measured 5.47 (as quoted by Baumann and Nemanich, Journal of Applied Physics 83, 2072, 1998). So these values are this method's, and aren't known to be a real contact's.", "properties": {}}, "notes": ["with one cell, the barrier is that of the arrangement found, and another search could give a different one", "every interface is clean and at 0 K; the search lets the outer 3 to 4 Å of each crystal mix, which for a reactive metal can take up most or all of the contact, as that may be only 11 Å thick", "the search is short and can miss the lowest arrangement, and the barriers have no image lowering or band bending", "the k-mesh is shifted to leave out the zone's centre, so states at a band's very edge aren't sampled; a negative barrier means that the Fermi level lies in the band, and its size is rough", "VASP supplied the band edges' small steps from the k-mesh to the true extrema, and the spin–orbit shift", "each face has one terminating atom for each of its outer atoms, and the search favoured arrangements that keep that layer on it under the contact"], "electron_barrier_eV": 3.04, "hole_barrier_eV": 2.26, "hse06_band_gap_eV": 5.3, "interface_energy_J_per_m2": 4.48, "interface_energy_with_no_reservoir_J_per_m2": 4.64, "values_are": "means over the cells", "cells_without_a_result": 0, "barrier_standard_error_eV": 0.29, "barrier_standard_error_is": "from the difference between a cell's two interfaces", "chemical_potentials_against_the_elements_eV": {"C": 0.0, "Mo": -0.53, "B": -0.53}, "cells": [{"contact_face": "(001)", "contact_strains_percent": [2.2, 2.2], "area_angstrom2": 50.7, "formula": "C168B33Mo35N16", "electron_barrier_eV": 3.04, "hole_barrier_eV": 2.26, "interface_energy_J_per_m2": 4.48, "rough_electron_barriers_at_the_semiconductors_upper_and_lower_faces_from_the_field_in_its_middle_eV": [2.75, 3.32], "k_mesh": [4, 4, 1], "largest_force_eV_per_angstrom": 0.278, "relaxation_settled": true, "thickest_mixed_layer_angstrom": 0.0, "contact_atoms": 68, "contact_atoms_over_3.6_angstrom_from_the_semiconductors": 51, "structure_from_the_learned_potential": {"lattice_angstrom": [[5.035, 5.035, 0.0], [-5.035, 5.035, 0.0], [3.776, -0.655, 35.601]], "species": ["Mo", "Mo", "Mo", "Mo", "Mo", "B", "B", "B", "B", "B", "B", "B", "B", "B", "B", "Mo", "Mo", "Mo", "Mo", "Mo", "N", "N", "N", "N", "N", "N", "N", "N", "C", "C", "C", "C", "C", "C", "C", "C", "C", "C", "C", "C", "C", "C", "C", "C", "C", "C", "C", "C", "C", "C", "C", "C", "C", "C", "C", "C", "C", "C", "C", "C", "C", "C", "C", "C", "C", "C", "C", "C", "C", "C", "C", "C", "C", "C", "C", "C", "C", "C", "C", "C", "C", "C", "C", "C", "C", "C", "C", "C", "C", "C", "C", "C", "C", "C", "C", "C", "C", "C", "C", "C", "C", "C", "C", "C", "C", "C", "C", "C", "C", "C", "C", "C", "C", "C", "C", "C", "C", "C", "C", "C", "C", "C", "C", "C", "C", "C", "C", "C", "C", "C", "C", "C", "C", "C", "C", "C", "C", "C", "C", "C", "C", "C", "C", "C", "C", "C", "C", "C", "C", "C", "C", "C", "C", "C", "C", "C", "C", "C", "C", "C", "C", "C", "C", "C", "C", "C", "C", "C", "C", "C", "C", "C", "C", "C", "C", "C", "C", "C", "C", "C", "C", "C", "C", "C", "C", "C", "C", "C", "C", "C", "C", "C", "C", "C", "C", "C", "N", "N", "N", "N", "N", "N", "N", "N", "B", "B", "B", "Mo", "Mo", "Mo", "Mo", "Mo", "Mo", "Mo", "Mo", "Mo", "Mo", "B", "B", "B", "B", "B", "B", "B", "B", "B", "B", "Mo", "Mo", "Mo", "Mo", "Mo", "Mo", "Mo", "Mo", "Mo", "Mo", "B", "B", "B", "B", "B", "B", "B", "B", "B", "B", "Mo", "Mo", "Mo", "Mo", "Mo"], "cartesian_positions_angstrom": [[0.3, 9.559, -13.083], [2.259, 5.538, -13.081], [1.283, 2.516, -13.081], [-1.755, 3.488, -13.069], [-0.719, 6.574, -13.071], [1.279, 7.548, -12.4], [-0.772, 1.514, -12.402], [3.335, 3.513, -12.404], [-2.724, 5.562, -12.341], [0.25, 4.498, -12.339], [3.798, 5.031, -11.454], [-3.211, 4.071, -11.443], [0.733, 5.988, -11.44], [-2.237, 7.046, -11.426], [-0.236, 3.013, -11.423], [0.698, 1.101, -10.669], [1.873, 3.924, -10.662], [-1.238, 5.036, -10.592], [2.584, 6.787, -10.527], [-0.023, 8.31, -10.524], [3.715, 3.74, -8.938], [-1.183, 1.298, -8.931], [1.297, 6.349, -8.822], [-1.272, 6.202, -8.823], [-1.234, 3.864, -8.827], [1.229, 8.758, -8.814], [1.222, 3.795, -8.792], [-3.73, 6.278, -8.788], [3.783, 5.038, -8.089], [-1.287, 7.51, -8.061], [-1.231, 2.561, -8.057], [1.254, 5.069, -8.01], [-3.758, 5.0, -8.011], [1.257, 2.519, -7.986], [1.265, 7.552, -7.979], [-1.25, 5.032, -7.949], [2.535, 5.047, -7.138], [5.032, 5.026, -7.141], [-2.515, 7.548, -7.114], [-0.004, 2.52, -7.109], [-0.013, 7.546, -7.116], [-2.497, 2.524, -7.109], [0.012, 5.05, -7.076], [-2.514, 5.016, -7.078], [-0.011, 8.809, -6.242], [2.53, 6.296, -6.235], [2.531, 3.78, -6.243], [-0.009, 1.253, -6.238], [0.006, 3.778, -6.222], [-2.525, 6.29, -6.225], [-0.007, 6.3, -6.216], [-2.51, 3.768, -6.209], [1.264, 3.779, -5.344], [3.778, 3.782, -5.344], [1.257, 1.262, -5.34], [3.776, 6.295, -5.34], [1.261, 6.292, -5.337], [-3.783, 3.77, -5.338], [-1.263, 6.301, -5.33], [-1.252, 3.781, -5.326], [1.258, 2.523, -4.451], [1.261, 5.032, -4.45], [1.259, 7.548, -4.449], [-1.262, 7.559, -4.448], [-3.778, 5.035, -4.453], [-1.257, 2.521, -4.448], [3.778, 5.037, -4.453], [-1.26, 5.041, -4.445], [0.0, 0.0, -3.561], [0.0, 2.518, -3.561], [-2.518, 2.518, -3.561], [-2.518, 5.036, -3.561], [2.518, 2.518, -3.561], [2.518, 5.036, -3.561], [0.0, 5.036, -3.561], [0.0, 7.553, -3.561], [0.0, 1.259, -2.67], [0.0, 3.777, -2.67], [-2.518, 3.777, -2.67], [-2.518, 6.294, -2.67], [2.518, 3.777, -2.67], [2.518, 6.294, -2.67], [0.0, 6.294, -2.67], [0.0, 8.812, -2.67], [-3.777, 3.777, -1.78], [1.259, 1.259, -1.78], [-1.259, 1.259, -1.78], [-1.259, 3.777, -1.78], [-1.259, 6.294, -1.78], [3.777, 3.777, -1.78], [1.259, 3.777, -1.78], [1.259, 6.294, -1.78], [-3.777, 5.036, -0.89], [1.259, 2.518, -0.89], [-1.259, 2.518, -0.89], [-1.259, 5.036, -0.89], [-1.259, 7.553, -0.89], [3.777, 5.036, -0.89], [1.259, 5.036, -0.89], [1.259, 7.553, -0.89], [-2.518, 2.518, 0.0], [-2.518, 5.036, 0.0], [0.0, 0.0, 0.0], [0.0, 2.518, 0.0], [0.0, 5.036, 0.0], [0.0, 7.553, 0.0], [2.518, 2.518, 0.0], [2.518, 5.036, 0.0], [-2.518, 3.777, 0.89], [-2.518, 6.294, 0.89], [0.0, 1.259, 0.89], [0.0, 3.777, 0.89], [0.0, 6.294, 0.89], [0.0, 8.812, 0.89], [2.518, 3.777, 0.89], [2.518, 6.294, 0.89], [-1.259, 1.259, 1.78], [-1.259, 3.777, 1.78], [-3.777, 3.777, 1.78], [1.259, 1.259, 1.78], [1.259, 3.777, 1.78], [1.259, 6.294, 1.78], [-1.259, 6.294, 1.78], [3.777, 3.777, 1.78], [-1.259, 2.518, 2.67], [-1.259, 5.036, 2.67], [-3.777, 5.036, 2.67], [1.259, 2.518, 2.67], [1.259, 5.036, 2.67], [1.259, 7.553, 2.67], [-1.259, 7.553, 2.67], [3.777, 5.036, 2.67], [0.0, 0.0, 3.561], [0.0, 2.518, 3.561], [-2.518, 2.518, 3.561], [-2.518, 5.036, 3.561], [2.518, 2.518, 3.561], [2.518, 5.036, 3.561], [0.0, 5.036, 3.561], [0.0, 7.553, 3.561], [-2.52, 3.775, 4.447], [0.003, 1.259, 4.448], [-0.001, 6.293, 4.448], [-2.52, 6.295, 4.449], [-0.002, 3.776, 4.448], [2.518, 3.776, 4.451], [0.002, 8.813, 4.447], [2.52, 6.295, 4.45], [-3.777, 3.774, 5.336], [1.258, 6.297, 5.334], [-3.778, 6.295, 5.341], [-1.256, 1.257, 5.336], [3.779, 3.777, 5.334], [1.256, 3.775, 5.336], [-1.259, 6.294, 5.338], [-1.262, 3.773, 5.338], [1.257, 7.554, 6.228], [-3.771, 5.033, 6.224], [1.257, 5.035, 6.222], [-1.257, 7.555, 6.226], [3.772, 5.033, 6.225], [1.261, 2.519, 6.23], [-1.265, 2.516, 6.228], [-1.257, 5.033, 6.224], [-0.003, -0.001, 7.107], [-2.513, 7.553, 7.117], [0.002, 7.55, 7.117], [0.006, 5.03, 7.115], [-2.525, 2.521, 7.119], [-2.511, 5.038, 7.112], [2.51, 5.045, 7.112], [-0.004, 2.513, 7.114], [-0.004, 8.812, 7.996], [-0.012, 1.251, 7.997], [0.007, 6.282, 8.011], [2.507, 6.298, 8.012], [-2.509, 6.298, 8.006], [2.511, 3.784, 7.999], [-2.516, 3.788, 8.012], [0.005, 3.772, 8.008], [1.258, 1.266, 8.867], [-1.268, 8.811, 8.879], [1.255, 8.812, 8.886], [3.751, 6.288, 8.887], [-1.24, 6.294, 8.899], [-1.249, 3.781, 8.896], [1.26, 3.775, 8.909], [1.256, 6.289, 8.918], [-3.792, 5.056, 9.734], [-1.279, 2.518, 9.762], [1.251, 2.509, 9.764], [3.748, 5.017, 9.766], [-1.234, 7.568, 9.768], [1.245, 7.552, 9.79], [-1.212, 5.037, 9.791], [1.258, 5.023, 9.846], [-0.002, 0.112, 10.548], [-2.515, 7.435, 10.6], [-0.022, 2.518, 10.633], [0.009, 7.652, 10.639], [2.511, 7.545, 10.641], [2.527, 4.951, 10.676], [-2.534, 5.005, 10.703], [-0.003, 5.066, 10.702], [-0.154, 1.307, 11.505], [-2.319, 6.264, 11.565], [-2.562, 3.675, 11.609], [0.287, 9.147, 12.266], [2.433, 3.484, 12.368], [-0.144, 6.522, 12.383], [2.88, 6.117, 12.394], [-0.485, 3.77, 12.398], [1.984, 7.986, 14.035], [0.064, 1.794, 14.041], [-2.023, 5.891, 14.074], [1.081, 4.887, 14.242], [-1.037, 8.928, 14.326], [-0.981, 3.864, 14.806], [3.059, 5.973, 14.847], [2.026, 2.829, 14.851], [-4.014, 4.877, 14.851], [-0.007, 6.868, 14.868], [-3.51, 6.376, 15.845], [0.534, 8.39, 15.918], [-0.506, 5.373, 15.889], [-1.47, 2.382, 15.824], [2.527, 4.398, 15.996], [-1.524, 7.348, 16.577], [-2.497, 4.373, 16.542], [1.546, 6.437, 16.565], [0.519, 3.332, 16.552], [4.565, 5.43, 16.591], [2.538, 4.377, 18.352], [-3.508, 6.384, 18.342], [0.514, 8.414, 18.344], [-0.478, 5.376, 18.34], [-1.49, 2.372, 18.337], [0.53, 3.37, 19.021], [4.543, 5.384, 19.03], [-1.492, 7.393, 19.029], [-2.5, 4.376, 19.016], [1.529, 6.393, 19.023], [2.036, 2.86, 20.064], [-4.014, 4.878, 20.056], [0.02, 6.892, 20.054], [-0.982, 3.876, 20.053], [3.04, 5.895, 20.062], [1.037, 4.88, 20.74], [0.02, 1.862, 20.73], [-0.998, 8.912, 20.742], [-1.999, 5.882, 20.733], [2.04, 7.91, 20.731]]}, "structure_relaxed_in_r2scan": {"lattice_angstrom": [[5.035, 5.035, 0.0], [-5.035, 5.035, 0.0], [3.759, -0.69, 35.654]], "species": ["Mo", "Mo", "Mo", "Mo", "Mo", "B", "B", "B", "B", "B", "B", "B", "B", "B", "B", "Mo", "Mo", "Mo", "Mo", "Mo", "N", "N", "N", "N", "N", "N", "N", "N", "C", "C", "C", "C", "C", "C", "C", "C", "C", "C", "C", "C", "C", "C", "C", "C", "C", "C", "C", "C", "C", "C", "C", "C", "C", "C", "C", "C", "C", "C", "C", "C", "C", "C", "C", "C", "C", "C", "C", "C", "C", "C", "C", "C", "C", "C", "C", "C", "C", "C", "C", "C", "C", "C", "C", "C", "C", "C", "C", "C", "C", "C", "C", "C", "C", "C", "C", "C", "C", "C", "C", "C", "C", "C", "C", "C", "C", "C", "C", "C", "C", "C", "C", "C", "C", "C", "C", "C", "C", "C", "C", "C", "C", "C", "C", "C", "C", "C", "C", "C", "C", "C", "C", "C", "C", "C", "C", "C", "C", "C", "C", "C", "C", "C", "C", "C", "C", "C", "C", "C", "C", "C", "C", "C", "C", "C", "C", "C", "C", "C", "C", "C", "C", "C", "C", "C", "C", "C", "C", "C", "C", "C", "C", "C", "C", "C", "C", "C", "C", "C", "C", "C", "C", "C", "C", "C", "C", "C", "C", "C", "C", "C", "C", "C", "C", "C", "C", "C", "N", "N", "N", "N", "N", "N", "N", "N", "B", "B", "B", "Mo", "Mo", "Mo", "Mo", "Mo", "Mo", "Mo", "Mo", "Mo", "Mo", "B", "B", "B", "B", "B", "B", "B", "B", "B", "B", "Mo", "Mo", "Mo", "Mo", "Mo", "Mo", "Mo", "Mo", "Mo", "Mo", "B", "B", "B", "B", "B", "B", "B", "B", "B", "B", "Mo", "Mo", "Mo", "Mo", "Mo"], "cartesian_positions_angstrom": [[0.305, 9.56, -13.118], [2.294, 5.528, -13.106], [1.301, 2.514, -13.128], [-1.74, 3.484, -13.103], [-0.705, 6.561, -13.108], [1.293, 7.546, -12.44], [-0.755, 1.522, -12.418], [3.363, 3.497, -12.431], [-2.705, 5.545, -12.39], [0.266, 4.507, -12.374], [3.819, 5.029, -11.462], [-3.207, 4.038, -11.449], [0.766, 6.019, -11.448], [-2.204, 7.047, -11.448], [-0.229, 3.013, -11.445], [0.759, 1.077, -10.769], [1.858, 3.937, -10.747], [-1.231, 5.039, -10.645], [2.625, 6.828, -10.56], [-0.034, 8.275, -10.558], [3.748, 3.74, -8.927], [-1.23, 1.294, -8.906], [1.286, 6.353, -8.84], [-1.278, 6.209, -8.836], [-1.238, 3.848, -8.83], [1.24, 8.759, -8.83], [1.224, 3.794, -8.818], [-3.744, 6.276, -8.815], [3.777, 5.036, -8.094], [-1.278, 7.511, -8.064], [-1.244, 2.555, -8.054], [1.253, 5.065, -8.031], [-3.767, 5.006, -8.026], [1.257, 2.515, -8.024], [1.26, 7.553, -7.989], [-1.256, 5.032, -7.969], [2.528, 5.037, -7.146], [5.027, 5.03, -7.147], [-2.516, 7.546, -7.128], [-0.003, 2.522, -7.126], [-0.015, 7.538, -7.117], [-2.506, 2.532, -7.111], [0.01, 5.046, -7.091], [-2.521, 5.024, -7.093], [-0.011, 8.807, -6.245], [2.529, 6.297, -6.244], [2.524, 3.774, -6.247], [-0.005, 1.258, -6.245], [0.007, 3.776, -6.227], [-2.521, 6.291, -6.23], [-0.009, 6.295, -6.218], [-2.508, 3.778, -6.215], [1.264, 3.778, -5.344], [3.777, 3.777, -5.344], [1.259, 1.264, -5.345], [3.778, 6.291, -5.34], [1.262, 6.301, -5.343], [-3.78, 3.772, -5.341], [-1.265, 6.297, -5.33], [-1.251, 3.772, -5.327], [1.259, 2.521, -4.451], [1.262, 5.04, -4.455], [1.259, 7.554, -4.449], [-1.261, 7.554, -4.449], [-3.78, 5.037, -4.456], [-1.256, 2.514, -4.445], [3.776, 5.032, -4.452], [-1.259, 5.035, -4.449], [0.0, 0.0, -3.561], [0.0, 2.518, -3.561], [-2.518, 2.518, -3.561], [-2.518, 5.036, -3.561], [2.518, 2.518, -3.561], [2.518, 5.036, -3.561], [0.0, 5.036, -3.561], [0.0, 7.553, -3.561], [0.0, 1.259, -2.67], [0.0, 3.777, -2.67], [-2.518, 3.777, -2.67], [-2.518, 6.294, -2.67], [2.518, 3.777, -2.67], [2.518, 6.294, -2.67], [0.0, 6.294, -2.67], [0.0, 8.812, -2.67], [-3.777, 3.777, -1.78], [1.259, 1.259, -1.78], [-1.259, 1.259, -1.78], [-1.259, 3.777, -1.78], [-1.259, 6.294, -1.78], [3.777, 3.777, -1.78], [1.259, 3.777, -1.78], [1.259, 6.294, -1.78], [-3.777, 5.036, -0.89], [1.259, 2.518, -0.89], [-1.259, 2.518, -0.89], [-1.259, 5.036, -0.89], [-1.259, 7.553, -0.89], [3.777, 5.036, -0.89], [1.259, 5.036, -0.89], [1.259, 7.553, -0.89], [-2.518, 2.518, 0.0], [-2.518, 5.036, 0.0], [0.0, 0.0, 0.0], [0.0, 2.518, 0.0], [0.0, 5.036, 0.0], [0.0, 7.553, 0.0], [2.518, 2.518, 0.0], [2.518, 5.036, 0.0], [-2.518, 3.777, 0.89], [-2.518, 6.294, 0.89], [0.0, 1.259, 0.89], [0.0, 3.777, 0.89], [0.0, 6.294, 0.89], [0.0, 8.812, 0.89], [2.518, 3.777, 0.89], [2.518, 6.294, 0.89], [-1.259, 1.259, 1.78], [-1.259, 3.777, 1.78], [-3.777, 3.777, 1.78], [1.259, 1.259, 1.78], [1.259, 3.777, 1.78], [1.259, 6.294, 1.78], [-1.259, 6.294, 1.78], [3.777, 3.777, 1.78], [-1.259, 2.518, 2.67], [-1.259, 5.036, 2.67], [-3.777, 5.036, 2.67], [1.259, 2.518, 2.67], [1.259, 5.036, 2.67], [1.259, 7.553, 2.67], [-1.259, 7.553, 2.67], [3.777, 5.036, 2.67], [0.0, 0.0, 3.561], [0.0, 2.518, 3.561], [-2.518, 2.518, 3.561], [-2.518, 5.036, 3.561], [2.518, 2.518, 3.561], [2.518, 5.036, 3.561], [0.0, 5.036, 3.561], [0.0, 7.553, 3.561], [-2.519, 3.777, 4.449], [-0.001, 1.259, 4.45], [-0.0, 6.295, 4.448], [-2.52, 6.294, 4.449], [-0.007, 3.776, 4.448], [2.517, 3.776, 4.448], [0.004, 8.813, 4.449], [2.517, 6.294, 4.448], [-3.774, 3.776, 5.343], [1.259, 6.295, 5.338], [-3.778, 6.294, 5.339], [-1.261, 1.258, 5.34], [3.778, 3.774, 5.335], [1.255, 3.776, 5.334], [-1.259, 6.296, 5.337], [-1.262, 3.777, 5.342], [1.258, 7.552, 6.234], [-3.779, 5.038, 6.231], [1.257, 5.033, 6.23], [-1.256, 7.554, 6.231], [3.773, 5.031, 6.228], [1.256, 2.518, 6.228], [-1.261, 2.517, 6.233], [-1.26, 5.038, 6.231], [-0.006, -0.003, 7.116], [-2.518, 7.563, 7.116], [0.003, 7.553, 7.125], [0.002, 5.032, 7.123], [-2.521, 2.52, 7.124], [-2.516, 5.042, 7.12], [2.512, 5.033, 7.12], [-0.003, 2.518, 7.12], [-0.002, 8.811, 8.011], [-0.009, 1.254, 7.999], [0.007, 6.288, 8.017], [2.504, 6.29, 8.013], [-2.512, 6.311, 8.003], [2.513, 3.781, 8.019], [-2.516, 3.785, 8.012], [0.004, 3.775, 8.018], [1.258, 1.265, 8.875], [-1.262, 8.811, 8.903], [1.261, 8.812, 8.901], [3.753, 6.287, 8.893], [-1.243, 6.298, 8.906], [-1.253, 3.781, 8.905], [1.256, 3.775, 8.928], [1.256, 6.285, 8.932], [-3.784, 5.057, 9.746], [-1.276, 2.514, 9.774], [1.245, 2.505, 9.78], [3.753, 5.02, 9.786], [-1.229, 7.567, 9.794], [1.253, 7.549, 9.81], [-1.221, 5.043, 9.8], [1.256, 5.024, 9.858], [0.012, 0.104, 10.571], [-2.52, 7.432, 10.613], [-0.029, 2.51, 10.646], [0.018, 7.649, 10.669], [2.518, 7.556, 10.65], [2.534, 4.946, 10.686], [-2.522, 5.017, 10.678], [-0.02, 5.061, 10.704], [-0.155, 1.3, 11.531], [-2.362, 6.265, 11.596], [-2.531, 3.695, 11.616], [0.338, 9.154, 12.332], [2.418, 3.474, 12.386], [-0.122, 6.487, 12.411], [2.886, 6.076, 12.445], [-0.467, 3.802, 12.45], [1.996, 7.947, 14.071], [0.056, 1.778, 14.09], [-2.01, 5.864, 14.13], [1.092, 4.854, 14.28], [-1.034, 8.862, 14.349], [-0.965, 3.838, 14.816], [3.076, 5.933, 14.852], [2.017, 2.804, 14.882], [-4.011, 4.844, 14.83], [0.008, 6.852, 14.885], [-3.508, 6.341, 15.892], [0.537, 8.351, 15.937], [-0.495, 5.352, 15.89], [-1.471, 2.346, 15.814], [2.533, 4.34, 16.014], [-1.502, 7.333, 16.615], [-2.486, 4.339, 16.56], [1.546, 6.386, 16.581], [0.512, 3.317, 16.592], [4.567, 5.358, 16.61], [2.534, 4.338, 18.386], [-3.506, 6.352, 18.381], [0.531, 8.374, 18.367], [-0.481, 5.329, 18.36], [-1.485, 2.316, 18.358], [0.525, 3.327, 19.053], [4.55, 5.347, 19.06], [-1.485, 7.36, 19.054], [-2.491, 4.34, 19.047], [1.528, 6.356, 19.04], [2.041, 2.823, 20.093], [-4.005, 4.839, 20.087], [0.021, 6.853, 20.072], [-0.985, 3.831, 20.083], [3.04, 5.851, 20.09], [1.035, 4.847, 20.768], [0.014, 1.82, 20.772], [-0.985, 8.865, 20.777], [-1.985, 5.844, 20.768], [2.042, 7.861, 20.76]]}}], "notes_on_the_results": {"notes": ["the search could add or remove atoms at the chemical potentials given, as if from a reservoir, and the interface energy includes what that gained; had the two crystals been their only source, with pure elements left over, the same cells would give 4.64 J/m², or less if those elements reacted in turn"]}, "run_times": ["structure search with the learned potential PET-MAD (252 atoms): 2,099 s on 16 vCPUs (AMD EPYC).", "r²SCAN relaxation in our DFT code (252 atoms): 590 s on 16 vCPUs (AMD EPYC).", "r²SCAN single point in our DFT code (252 atoms): 855 s on 16 vCPUs (AMD EPYC)."]}